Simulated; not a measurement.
{"formula": "PtP2S6", "space_group": "C2", "property": "orbital make-up of the electronic states", "method": {"name": "r²SCAN+rVV10, with Löwdin's projections of the states", "program": "our DFT code", "known_error": "In our tests on 61 crystals, our DFT code and VASP agreed within 0.05 eV on a centre and 1 point on a share nine times in ten, but another choice of orbitals often changes a share by 10 to 60% of itself, and typically moves a centre by 0.1 eV, or by 0.3 for an early metal's d and 0.7 for a metal's p."}, "notes": ["Our DFT code projects the states on free atoms' orbitals, made orthogonal by Löwdin's method, and our own script averages over energy, so counts and shares are approximate.", "A shell's centre is the mean energy of the middle 80% of its filled states, over all its element's atoms, and its marks are the means around their 10% and 90% points. Its count includes its share of the bonds, so a formally empty shell has one too.", "Energies are from the valence-band top, and states are counted down to −12 eV, or −17 for P 3p and S 3p. A shell may have gaps between its marks, so its centre is a mean and needn't be a level. Weight in a distant band can pull a mark far out, and the centre too.", "The shares of the highest filled and the lowest empty state are means over any states that are degenerate with them. Those within 0.3 eV can differ, since a flatter band nearby can outweigh that state.", "The rest of the states lies in shells that aren't named, such as most elements' outer s, or in no orbital, as between the atoms. Most metals' empty p shells aren't projected on, so their neighbours' counts and shares take in part of that weight.", "These states are calculated without spin–orbit coupling, which would split Pt 5d.", "The remaining notes are on the crystal's structure and ground state.", "The gap in r²SCAN+rVV10 is typically 20 to 30% too narrow, by our tests."], "structure": {"cell": {"a": 5.784, "b": 10.016, "c": 6.705, "beta": 106.22}, "sites": [["Pt", "2a", 0, 0, 0], ["P", "4c", 0.0548, 0.6667, 0.1679], ["S", "4c", 0.2378, 0.8411, 0.2447], ["S", "4c", 0.2372, 0.1596, 0.2427], ["S", "4c", 0.2398, -0.0002, 0.7568]], "relaxed_in": "r²SCAN+rVV10", "starting_structure": "a calculated one from the Alexandria database"}, "values": {"filled_shells": {"Pt 5d": {"electrons_per_atom": 8.3, "centre_eV": -3.93, "lower_mark_eV": -6.2, "upper_mark_eV": -1.4}, "P 3p": {"electrons_per_atom": 2.9, "centre_eV": null, "lower_mark_eV": null, "upper_mark_eV": -2.3}, "S 3p": {"electrons_per_atom": 4.4, "centre_eV": -2.84, "lower_mark_eV": -6.7, "upper_mark_eV": -0.4}}, "shares_within_0.3_eV_of_the_valence_band_top_percent": {"S 3p": 85, "Pt 5d": 8, "P 3p": 3, "the rest": 4}, "shares_within_0.3_eV_of_the_conduction_band_bottom_percent": {"S 3p": 55, "Pt 5d": 27, "P 3p": 8, "the rest": 10}, "shares_of_the_highest_filled_state_percent": {"S 3p": 79, "Pt 5d": 10, "P 3p": 7, "the rest": 3}, "shares_of_the_lowest_empty_state_percent": {"S 3p": 50, "Pt 5d": 30, "P 3p": 9, "the rest": 11}}, "ground_state": {"method": "r²SCAN+rVV10", "program": "our DFT code", "energy_above_hull_meV_per_atom": 8, "magnetic_order": "none"}, "notes_on_the_results": {"notes": ["Part of P 3p lies far down, among the s bands, which pull its lower mark down to −13.6 eV, and can pull its centre too, which comes out at −7.29 eV, so neither is given as a value."]}, "run_times": {"this_property": ["Our DFT code, r²SCAN+rVV10 single point with density of states (9 atoms, 100 k-points, 1,296-point k-mesh for the density of states): 28 s on 16 vCPUs (AMD EPYC)."]}}